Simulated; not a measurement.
{"formula": "ScPd4Ga3", "space_group": "R-3m", "property": "electric field gradients and quadrupole couplings", "method": {"name": "r²SCAN", "program": "our DFT code", "known_error": "In our tests on 74 crystals, 83 quadrupole couplings of various elements lay typically 10% from the measured ones, and within 25% four times in five, though small ones can be far off."}, "notes": ["The gradients are for atoms at rest. Vzz is the tensor's principal value of largest size. A coupling is the size of eQVzz/h, for the isotope's tabulated quadrupole moment Q (Stone, IAEA, INDC(NDS)-0833, 2021). A site's number counts its element's sites in the structure's order."], "caution": "Some of these results are doubtful; see the notes after them.", "structure": {"cell": {"a": 4.432, "c": 21.534}, "sites": [["Sc", "3a", 0, 0, 0], ["Pd", "6c", 0, 0, 0.1298], ["Pd", "6c", 0, 0, 0.3845], ["Ga", "3b", 0, 0, 0.5], ["Ga", "6c", 0, 0, 0.2553]], "relaxed_in": "r²SCAN", "starting_structure": "a calculated one from the Alexandria database"}, "values": {"sites": {"Sc": {"Vzz_1e21_V_per_m2": -0.44, "asymmetry": 0.0, "isotope": "45Sc", "quadrupole_coupling_size_MHz": 2.35, "highest_NQR_line_MHz": 0.503}, "Pd1": {"Vzz_1e21_V_per_m2": 4.64, "asymmetry": 0.0, "isotope": "105Pd", "quadrupole_coupling_size_MHz": 74.1, "highest_NQR_line_MHz": 22.2}, "Pd2": {"Vzz_1e21_V_per_m2": 1.95, "asymmetry": 0.0, "isotope": "105Pd", "quadrupole_coupling_size_MHz": 31.1, "highest_NQR_line_MHz": 9.32}, "Ga1": {"Vzz_1e21_V_per_m2": -3.51, "asymmetry": 0.0, "Vzz_axis": "along c (towards a neighbouring Pd)", "isotope": "69Ga", "quadrupole_coupling_size_MHz": 14.5, "highest_NQR_line_MHz": 7.25}, "Ga2": {"Vzz_1e21_V_per_m2": 2.53, "asymmetry": 0.0, "Vzz_axis": "along c (towards a neighbouring Pd)", "isotope": "69Ga", "quadrupole_coupling_size_MHz": 10.5, "highest_NQR_line_MHz": 5.23}}}, "ground_state": {"method": "r²SCAN", "program": "our DFT code", "energy_above_hull_meV_per_atom": 55, "magnetic_order": "none"}, "notes_on_the_results": {"notes": ["By Löwdin's projections, Ga1's p orbital along the axis of Vzz holds 0.75 electrons, and the two across it 0.73 each on average; Ga2's p orbital along the axis of Vzz holds 0.78 electrons, and the two across it 0.82 each on average. These counts move charge from anions to cations, so they compare only between sites with like neighbours, and to about 0.03 electron. In our tests an imbalance of under 0.2 electron followed the gradient poorly.", "The gradient at Pd1 and Pd2 is what is left of large parts that cancel. In our repeats of gradients over 0.3 × 10²¹ V/m² that passed our other checks, our DFT code's and VASP's sizes differed by over a quarter at 3 of 36 sites of Pd and 12 of 55 of Pt.", "At Sc, Pd1 and Pd2, a coarser mesh of k-points may change the gradient by up to a quarter, or by 0.04 × 10²¹ V/m² where it is small."]}, "run_times": {"this_property": ["Our DFT code, r²SCAN single point with electric field gradients (8 atoms, 4,000 k-points): 20 s on 16 vCPUs (Intel Xeon).", "Our DFT code, r²SCAN single point with electric field gradients (8 atoms, 1,568 k-points): 51 s on 4 vCPUs (Intel Xeon).", "Our DFT code, r²SCAN single point (8 atoms, 864 k-points): 48 s on 4 vCPUs (Intel Xeon).", "Together these used 12 vCPU-minutes."]}}